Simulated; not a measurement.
{"material": "amorphous Zn₃₆Sn₃₀Ga₂₉In₅ oxide", "family": "amorphous oxide semiconductors", "design": {"base": "Zn", "second": "Sn", "second_percent": 30, "third": "In", "third_percent": 5, "fourth": "Ga", "fourth_percent": 29}, "nominal_atomic_percent": {"Ga": 11.74, "In": 2.02, "O": 59.51, "Sn": 12.15, "Zn": 14.57}, "method": "One cell of this glass, which learned potentials quenched from the melt and DFT then relaxed. One cell's values scatter about the glass's. Springs kept the hot anions from pairing. So fast a quench leaves more disorder than a real glass has, and the composition may really crystallise or unmix. VASP then calculated the cells in r²SCAN+rVV10 at one k-point, without spin. A cell counts as relaxed if no force is over 0.15 eV/Å. A learned potential proposes how the ions follow a strain or a field, and directions in which it slides are pinned. That can leave one cell's modulus a fifth too high. The moduli are Voigt's averages, an upper bound. Neighbours are counted within 1.32 times the cation's usual distance to its three nearest anions, and their means are over the cations. The mean bond length averages each kind of bond's median. The formation energy is from the elements' crystals and molecules, whose runs had their own cutoff and k-meshes, with no correction. The electrons' responses are plain r²SCAN's. ε∞ is from our DFT code, by perturbation theory on a 3×3×3 mesh, with the cells as VASP had relaxed them. The ions' part of κ is VASP's, with Born charges from a finite field at one k-point. The spectrum is VASP's, of independent electrons on a 3×3×3 mesh, with the empty bands raised by HSE06's shift. Tauc's line is fitted where α is 30,000 to 200,000 per cm, and no gap is given where it ends well below the cells' lowest transitions. The index is at 633 nm, from our DFT code's ε∞, with that spectrum's dispersion.", "check_against_measurements": {"summary": "Against measurements on dense films and bulk glasses of oxides and oxynitrides, this method's mean error, and its root-mean-square error in a change, were: density 1% low and 5% (45 cases); Young's modulus 18% low and 21% (29 cases); index 1% high and 3% (34 cases); dielectric constant κ 3% low and 37% (76 cases); Tauc gap 13% low and 23% (31 cases, and 1 with no value). Over amorphous materials of all sorts, they were 1% high and 2% for 50 bond lengths, and 1% high and 13% for 53 coordination numbers. No formation energy or thermal conductivity was compared. Those cases had ε∞ from VASP's finite field at one k-point, so the index and κ with our DFT code's ε∞ haven't been compared with measurements.", "properties": {"density": {"bar": "met", "least_change_taken_as_resolved": "12%"}, "Young's modulus": {"bar": "missed, with an error in a change of 21% (23% among films), against a bar of 11% and 64% for predicting no change", "least_change_taken_as_resolved": "26%"}, "refractive index": {"bar": "missed, with an error in a change of 4.1% among films, against a bar of 3.5% and 19% for predicting no change", "least_change_taken_as_resolved": "7%"}, "dielectric constant κ": {"bar": "missed, with an error in a change of 37% (45% among films), against a bar of 15% and 90% for predicting no change", "least_change_taken_as_resolved": "57%"}, "mean bond length": {"bar": "missed, with an error in a change of 2.7% among films, against a bar of 2% and 22% for predicting no change", "least_change_taken_as_resolved": "4%"}, "mean coordination number": {"bar": "missed, with an error in a change of 13% (15% among films), against a bar of 10% and 69% for predicting no change", "least_change_taken_as_resolved": "17%"}}}, "atoms_in_the_cell": {"Ga": 12, "In": 2, "O": 60, "Sn": 12, "Zn": 15}, "density_g_per_cm3": 5.984, "youngs_modulus_gpa": 110.014, "mean_coordination": 4.976, "mean_bond_length_angstrom": 2.001, "formation_energy_ev_per_atom": -1.764, "static_dielectric_constant": 13.862, "refractive_index": 2.078, "bulk_modulus_gpa": 96.023, "shear_modulus_gpa": 42.02, "electronic_dielectric_constant": 4.111, "hse06_gap_between_levels_at_gamma_ev": 2.345, "failures": [], "structure_from_the_learned_potential": {"cubic_cell_side_angstrom": 10.752, "positions_angstrom": {"Ga": [[1.713, 5.148, 0.349], [8.356, 9.614, 5.902], [6.586, 5.844, 2.453], [1.971, 2.653, 9.651], [3.218, 6.116, 2.788], [8.073, 0.038, 2.806], [3.874, 0.929, 1.168], [0.582, 5.158, 8.132], [9.35, 7.939, 8.323], [0.571, 5.337, 3.866], [4.628, 9.046, 2.34], [7.636, 5.431, 9.435]], "In": [[4.999, 3.57, 7.921], [8.724, 4.885, 6.313]], "O": [[6.942, 9.812, 10.372], [5.242, 2.062, 0.46], [6.579, 6.801, 10.223], [8.282, 6.231, 7.927], [9.896, 3.945, 7.965], [10.073, 8.983, 6.579], [6.634, 10.702, 5.733], [3.194, 2.376, 8.23], [3.159, 7.891, 2.535], [8.821, 9.315, 1.824], [3.961, 3.816, 5.883], [6.483, 4.214, 1.561], [5.083, 6.202, 5.56], [2.486, 7.628, 6.541], [10.09, 4.225, 2.71], [4.672, 9.0, 4.45], [0.297, 6.28, 0.244], [4.385, 9.953, 0.734], [1.079, 9.521, 0.737], [6.778, 3.903, 6.58], [5.933, 7.648, 1.997], [4.722, 9.654, 8.0], [1.796, 5.048, 2.235], [7.347, 5.018, 4.053], [8.58, 4.278, 10.59], [5.766, 1.643, 7.705], [5.985, 2.286, 4.502], [10.112, 6.029, 5.176], [2.272, 6.178, 4.45], [2.512, 1.071, 10.553], [0.761, 1.409, 6.092], [4.149, 5.492, 8.056], [1.565, 4.669, 6.678], [10.723, 7.232, 2.869], [3.814, 7.807, 9.76], [3.597, 0.88, 5.664], [7.867, 9.091, 7.78], [7.811, 8.081, 4.969], [6.252, 10.448, 2.823], [9.091, 7.749, 10.324], [0.428, 1.169, 2.826], [2.058, 10.225, 8.087], [0.792, 3.311, 0.448], [0.411, 1.712, 9.111], [1.301, 9.437, 4.676], [8.29, 1.661, 10.01], [1.186, 3.532, 4.303], [8.948, 0.025, 4.445], [3.147, 2.524, 2.031], [10.033, 9.892, 9.242], [4.778, 5.152, 3.099], [3.647, 5.291, 0.559], [1.851, 4.529, 9.346], [0.187, 6.936, 8.071], [8.24, 6.581, 1.928], [3.607, 0.077, 2.923], [8.862, 2.836, 5.284], [8.639, 1.014, 7.349], [6.053, 4.38, 9.542], [8.114, 1.856, 2.17]], "Sn": [[3.191, 5.75, 6.263], [7.136, 2.639, 0.551], [3.943, 0.622, 7.584], [7.206, 1.842, 6.171], [7.474, 8.192, 0.74], [4.725, 6.089, 9.854], [1.042, 10.61, 9.82], [5.083, 0.3, 4.394], [1.208, 2.942, 2.397], [5.609, 4.322, 4.835], [8.187, 10.655, 9.013], [10.54, 8.085, 1.064]], "Zn": [[2.806, 8.315, 4.551], [9.864, 2.963, 9.942], [3.097, 8.443, 8.121], [10.29, 1.441, 4.56], [8.448, 3.385, 3.394], [5.983, 7.81, 5.138], [2.181, 2.803, 5.814], [0.871, 10.231, 6.38], [0.467, 7.469, 6.118], [9.064, 7.346, 3.786], [5.083, 9.386, 9.855], [4.536, 3.738, 1.509], [9.582, 5.31, 1.205], [1.695, 10.557, 3.224], [10.279, 2.127, 7.33]]}}, "structure_relaxed_by_dft": {"cubic_cell_side_angstrom": 10.713, "positions_angstrom": {"Ga": [[1.714, 5.135, 0.36], [8.332, 9.59, 5.882], [6.567, 5.845, 2.478], [1.972, 2.652, 9.615], [3.206, 6.1, 2.768], [8.038, 0.069, 2.776], [3.868, 0.929, 1.171], [0.586, 5.147, 8.104], [9.316, 7.914, 8.291], [0.579, 5.29, 3.871], [4.598, 9.023, 2.327], [7.629, 5.442, 9.392]], "In": [[5.01, 3.527, 7.921], [8.689, 4.86, 6.269]], "O": [[6.915, 9.795, 10.342], [5.217, 2.07, 0.451], [6.537, 6.806, 10.156], [8.25, 6.225, 7.862], [9.853, 3.936, 7.946], [10.048, 8.967, 6.561], [6.577, 10.653, 5.703], [3.212, 2.349, 8.214], [3.114, 7.878, 2.499], [8.795, 9.309, 1.801], [3.959, 3.792, 5.874], [6.488, 4.201, 1.612], [5.072, 6.186, 5.573], [2.471, 7.603, 6.513], [10.05, 4.203, 2.707], [4.636, 8.972, 4.448], [0.321, 6.293, 0.242], [4.365, 9.913, 0.702], [1.048, 9.56, 0.84], [6.755, 3.867, 6.581], [5.897, 7.62, 1.988], [4.71, 9.557, 7.934], [1.781, 5.011, 2.244], [7.349, 5.03, 4.09], [8.563, 4.295, 10.56], [5.786, 1.593, 7.704], [5.967, 2.287, 4.467], [10.082, 6.007, 5.166], [2.275, 6.148, 4.443], [2.495, 1.065, 10.531], [0.775, 1.39, 6.075], [4.17, 5.455, 8.04], [1.561, 4.63, 6.651], [10.696, 7.215, 2.868], [3.745, 7.76, 9.755], [3.585, 0.901, 5.665], [7.828, 9.064, 7.757], [7.779, 8.064, 4.945], [6.213, 10.419, 2.803], [9.04, 7.691, 10.287], [0.389, 1.137, 2.755], [2.051, 10.177, 8.079], [0.785, 3.308, 0.435], [0.411, 1.707, 9.064], [1.267, 9.404, 4.582], [8.25, 1.696, 9.927], [1.181, 3.47, 4.298], [8.884, 0.078, 4.438], [3.133, 2.52, 2.033], [9.984, 9.846, 9.28], [4.771, 5.148, 3.123], [3.653, 5.28, 0.612], [1.886, 4.532, 9.311], [0.21, 6.931, 8.058], [8.219, 6.577, 1.93], [3.551, 0.06, 2.902], [8.842, 2.836, 5.263], [8.632, 0.985, 7.294], [6.071, 4.329, 9.551], [8.073, 1.864, 2.112]], "Sn": [[3.183, 5.719, 6.257], [7.099, 2.69, 0.495], [3.957, 0.59, 7.574], [7.199, 1.816, 6.125], [7.433, 8.178, 0.742], [4.699, 6.062, 9.839], [1.03, 10.586, 9.801], [5.035, 0.308, 4.364], [1.191, 2.907, 2.384], [5.602, 4.314, 4.843], [8.147, 10.636, 8.976], [10.483, 8.069, 1.077]], "Zn": [[2.782, 8.291, 4.535], [9.829, 2.971, 9.885], [3.04, 8.393, 8.115], [10.297, 1.436, 4.523], [8.396, 3.368, 3.36], [5.952, 7.816, 5.18], [2.227, 2.731, 5.775], [0.9, 10.187, 6.305], [0.465, 7.451, 6.079], [9.032, 7.291, 3.794], [5.067, 9.317, 9.797], [4.541, 3.716, 1.565], [9.568, 5.304, 1.212], [1.573, 10.327, 2.935], [10.249, 2.135, 7.277]]}}, "run_times": ["r²SCAN response to a field in our DFT code, 4 runs (99 to 104 atoms): 28 to 36 s each on one H100."]}